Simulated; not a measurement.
{"formula": "CrPSe4", "space_group": "C2/m", "property": "infrared spectrum", "method": {"name": "r²SCAN+rVV10, from the harmonic vibrations at Γ and the Born charges, with those charges from Berry phases, and with the electronic permittivity in PBEsol+U (U = 2.8 eV on Cr)", "program": "dft", "known_error": "In our tests of r²SCAN on 200 measured infrared and Raman lines of 41 crystals, half of the frequencies were within 1.6% and nine in ten within 7%, soft ones worst, but no intensity was compared with a measurement; none of those tests was on a magnet."}, "notes": ["By symmetry, the optical modes are 10Ag + 8Bg, seen in Raman spectra alone; and 6Au + 9Bu, seen in infrared spectra alone.", "Only a few kinds of bond are examined in naming a mode's motion, so it may also stretch others.", "The lines are at their harmonic, transverse frequencies. Stability away from Γ wasn't calculated. Intensities are areas, averaged over directions and for a mole of the formula as it's written. A relative one has the largest as 100, and is null where symmetry forbids the line. Brackets give the direction of the field that is absorbed. Only the main shares of the kinetic energy are given.", "The remaining notes are on the crystal's structure and ground state.", "Without a U, the gap in r²SCAN+rVV10 of a compound with moments on an open d shell can be several times too narrow.", "r²SCAN+rVV10 can choose the wrong magnetic order, or give one to a crystal that really has none."], "caution": "Some of these results are doubtful; see the notes after them.", "values": {"infrared_active_lines": 15, "strongest_line_cm-1": 394, "its_intensity_km_per_mol": 561, "total_intensity_km_per_mol": 1258, "highest_polar_longitudinal_frequency_cm-1": 465, "lines": [{"frequency_cm-1": 50, "symmetry": "Bg", "relative_intensity": null, "raman_active": true, "kinetic_energy": "Se 96%", "motion": "turns PSe₄ groups"}, {"frequency_cm-1": 73, "symmetry": "Ag", "relative_intensity": null, "raman_active": true, "kinetic_energy": "Se 91%"}, {"frequency_cm-1": 77, "symmetry": "Bg", "relative_intensity": null, "raman_active": true, "kinetic_energy": "Se 80%", "motion": "shifts PSe₄ groups"}, {"frequency_cm-1": 77, "symmetry": "Au (∥ b)", "relative_intensity": 0, "raman_active": false, "kinetic_energy": "Se 97%", "motion": "turns PSe₄ groups"}, {"frequency_cm-1": 102, "symmetry": "Bg", "relative_intensity": null, "raman_active": true, "kinetic_energy": "Se 80%, Cr 19%"}, {"frequency_cm-1": 110, "symmetry": "Ag", "relative_intensity": null, "raman_active": true, "kinetic_energy": "Se 88%", "motion": "shifts PSe₄ groups"}, {"frequency_cm-1": 114, "symmetry": "Bu (⊥ b)", "relative_intensity": 1, "raman_active": false, "kinetic_energy": "Se 90%", "motion": "bends PSe₄ groups"}, {"frequency_cm-1": 124, "symmetry": "Ag", "relative_intensity": null, "raman_active": true, "kinetic_energy": "Se 80%"}, {"frequency_cm-1": 127, "symmetry": "Bu (⊥ b)", "relative_intensity": 3, "raman_active": false, "kinetic_energy": "Se 90%", "motion": "bends PSe₄ groups"}, {"frequency_cm-1": 131, "symmetry": "Au (∥ b)", "relative_intensity": 0, "raman_active": false, "kinetic_energy": "Se 86%", "motion": "bends PSe₄ groups"}, {"frequency_cm-1": 134, "symmetry": "Bu (⊥ b)", "relative_intensity": 1, "raman_active": false, "kinetic_energy": "Se 95%"}, {"frequency_cm-1": 135, "symmetry": "Ag", "relative_intensity": null, "raman_active": true, "kinetic_energy": "Se 94%"}, {"frequency_cm-1": 147, "symmetry": "Bg", "relative_intensity": null, "raman_active": true, "kinetic_energy": "Se 98%", "motion": "bends PSe₄ groups"}, {"frequency_cm-1": 148, "symmetry": "Au (∥ b)", "relative_intensity": 0, "raman_active": false, "kinetic_energy": "Se 94%", "motion": "turns PSe₄ groups"}, {"frequency_cm-1": 154, "symmetry": "Bg", "relative_intensity": null, "raman_active": true, "kinetic_energy": "Se 83%", "motion": "bends PSe₄ groups"}, {"frequency_cm-1": 160, "symmetry": "Bu (⊥ b)", "relative_intensity": 1, "raman_active": false, "kinetic_energy": "Se 92%", "motion": "bends PSe₄ groups"}, {"frequency_cm-1": 161, "symmetry": "Ag", "relative_intensity": null, "raman_active": true, "kinetic_energy": "Se 97%"}, {"frequency_cm-1": 172, "symmetry": "Au (∥ b)", "relative_intensity": 0, "raman_active": false, "kinetic_energy": "Se 100%", "motion": "bends PSe₄ groups"}, {"frequency_cm-1": 184, "symmetry": "Ag", "relative_intensity": null, "raman_active": true, "kinetic_energy": "Se 97%", "motion": "bends PSe₄ groups"}, {"frequency_cm-1": 224, "symmetry": "Bg", "relative_intensity": null, "raman_active": true, "kinetic_energy": "Cr 77%, Se 23%", "motion": "stretches Cr–Se"}, {"frequency_cm-1": 225, "symmetry": "Bu (⊥ b)", "relative_intensity": 2, "raman_active": false, "kinetic_energy": "Se 91%", "motion": "stretches P–Se symmetrically"}, {"frequency_cm-1": 228, "symmetry": "Ag", "relative_intensity": null, "raman_active": true, "kinetic_energy": "Se 98%", "motion": "stretches P–Se symmetrically"}, {"frequency_cm-1": 238, "symmetry": "Ag", "relative_intensity": null, "raman_active": true, "kinetic_energy": "Cr 79%, Se 18%", "motion": "stretches Cr–Se"}, {"frequency_cm-1": 240, "symmetry": "Au (∥ b)", "relative_intensity": 25, "raman_active": false, "kinetic_energy": "Cr 74%, Se 26%", "motion": "stretches Cr–Se"}, {"frequency_cm-1": 249, "symmetry": "Bu (⊥ b)", "relative_intensity": 25, "raman_active": false, "kinetic_energy": "Cr 68%, Se 30%", "motion": "stretches Cr–Se"}, {"frequency_cm-1": 276, "symmetry": "Bg", "relative_intensity": null, "raman_active": true, "kinetic_energy": "Cr 76%, Se 21%", "motion": "stretches Cr–Se"}, {"frequency_cm-1": 285, "symmetry": "Bu (⊥ b)", "relative_intensity": 13, "raman_active": false, "kinetic_energy": "Cr 79%, Se 18%", "motion": "stretches Cr–Se"}, {"frequency_cm-1": 394, "symmetry": "Bu (⊥ b)", "relative_intensity": 100, "raman_active": false, "kinetic_energy": "P 82%", "motion": "stretches P–Se antisymmetrically"}, {"frequency_cm-1": 396, "symmetry": "Ag", "relative_intensity": null, "raman_active": true, "kinetic_energy": "P 80%, Se 17%", "motion": "stretches P–Se antisymmetrically"}, {"frequency_cm-1": 420, "symmetry": "Ag", "relative_intensity": null, "raman_active": true, "kinetic_energy": "P 76%, Se 20%", "motion": "stretches P–Se antisymmetrically"}, {"frequency_cm-1": 423, "symmetry": "Bu (⊥ b)", "relative_intensity": 2, "raman_active": false, "kinetic_energy": "P 76%, Se 21%", "motion": "stretches P–Se antisymmetrically"}, {"frequency_cm-1": 452, "symmetry": "Bg", "relative_intensity": null, "raman_active": true, "kinetic_energy": "P 78%, Se 18%", "motion": "stretches P–Se antisymmetrically"}, {"frequency_cm-1": 456, "symmetry": "Au (∥ b)", "relative_intensity": 49, "raman_active": false, "kinetic_energy": "P 81%, Se 19%", "motion": "stretches P–Se antisymmetrically"}]}, "structure": {"cell": {"a": 11.559, "b": 7.596, "c": 6.42, "beta": 91.39}, "sites": [["Cr", "4g", 0, 0.2457, 0], ["P", "4i", 0.2046, 0, 0.8396], ["Se", "4i", 0.1255, 0, 0.1568], ["Se", "4i", 0.3989, 0, 0.8004], ["Se", "8j", 0.1345, 0.2401, 0.6979]], "relaxed_in": "r²SCAN+rVV10", "starting_structure": "a calculated one, made by putting other elements into a structure from the Materials Project or the Crystallography Open Database and relaxing it with the learned potential PET-OMat"}, "ground_state": {"method": "r²SCAN+rVV10", "program": "dft", "energy_above_hull_meV_per_atom": 0, "magnetic_order": "antiferromagnetic"}, "notes_on_the_results": {"notes": ["HSE06 gave no electronic permittivity. The response to a field didn't converge with the k-points of our usual mesh, and no finer one was run. So PBEsol stood in for HSE06, with a U of 2.8 eV on Cr. In our tests PBEsol+U's value was 8 to 34% above HSE06's in seven magnets, and 81% in one with a narrow gap, so it doesn't compare well with another crystal's in HSE06.", "The Born charges, as means over directions and each element's atoms, are 1.66 for Cr, 2.44 for P and −1.03 for Se. A line's dipole needn't follow from the mean Born charges, since their principal values run from 0.75 to 2.59 for Cr, from 0.42 to 4.33 for P and from −2.92 to 0.16 for Se."]}, "run_times": {"this_property": ["r²SCAN+rVV10 finite-difference Γ-point phonons with their ground state (24 atoms, 75 k-points, spin-polarised): 23 min on 16 vCPUs (Intel Xeon).", "r²SCAN+rVV10 single point with Berry-phase polarisation, 22 runs (24 atoms, 108 k-points, spin-polarised): 26 s to 4.1 min each on 16 vCPUs, summing to 45 min.", "HSE06 single point (24 atoms, 18 k-points, spin-polarised): 80 s on 16 vCPUs (Intel Xeon).", "HSE06 DFPT permittivity and Born charges with their ground state (24 atoms, 18 k-points, spin-polarised): 1.8 h on 32 vCPUs (Intel Xeon).", "PBEsol+U single point (24 atoms, 18 k-points, spin-polarised): 21 s on 4 vCPUs (AMD EPYC).", "PBEsol+U single point (24 atoms, 75 k-points, spin-polarised): 13 s on 16 vCPUs (AMD EPYC).", "PBEsol+U single point with band energies, 2 runs (24 atoms, 75 k-points, spin-polarised): 20 s (bands at 18 k-points) and 38 s (bands at 105 k-points) on 16 vCPUs (AMD EPYC).", "PBEsol+U DFPT permittivity and Born charges with their ground state (24 atoms, 75 k-points, 245-point k-mesh for the density and further k-points of its own for the field's response, spin-polarised): 7.8 min on 32 vCPUs (Intel Xeon).", "Together these used 81 vCPU-hours."]}}